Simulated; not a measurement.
{"pair": "B–Zr", "atomic_numbers": [5, 40], "series": ["Short-range repulsion between B and another atom", "Short-range repulsion between Zr and another atom"], "about": "The energy of two neutral atoms as they're pushed together, over that of the separate atoms in the same method. It sets how an ion scatters and slows in plasma etching, sputtering and implantation. Each value is that of the lowest electronic state found with the nuclei at rest. A real collision can be too fast to stay in that state, and can eject electrons, and in a solid the neighbours change the last few eV.", "method": "All-electron calculations in PySCF, spin-unrestricted, with scalar relativity (spin-free X2C), Gaussian nuclei, density fitting and no spin–orbit coupling. The basis is Dyall's uncontracted all-electron triple-zeta one, to which we added even-tempered diffuse functions, and d and f functions in its gaps. It has no counterpoise correction. Of the functionals, r²SCAN is the main one, and only ωB97M-V has a term for dispersion.", "search": "At each distance r²SCAN searched the spins and the numbers of filled σ, π, δ and φ orbitals, in the like double-zeta basis, with real orbitals and the symmetry C2v. It moved one electron at a time, tried the neighbouring distances' configurations and orbitals, and tried opposite spins on the two atoms. The other methods ranked up to twelve of its configurations within 2 eV of its lowest, in that basis. Its own lowest few and each of theirs were then run in the triple-zeta basis, where each method gives its lowest. They all start from r²SCAN's orbitals, so they can miss a state that it puts higher or lacks, as where Hartree–Fock would part the two spins further, or slide into another of the same symmetry. No solution's stability was tested, so one may be a saddle point, and too high. For each free atom, up to eight within 2 eV were run in every method. A d-block atom was also run from every high-spin filling of its s and d orbitals, and of their hybrids. Under about 100 eV, Hartree–Fock then made a like search of its own for the pair, and gives the lower of its two results. MP2 and CCSD(T) weren't run on that search's states.", "correlated_methods": "CCSD(T) is unrestricted MP2 in the triple-zeta basis, plus the difference between CCSD(T) and MP2 in the double-zeta one, without its highest empty orbitals. For the pair it's the lowest over the configurations that are lowest in r²SCAN, ωB97M-V or MP2. A run with an amplitude over 0.6 has broken down, and isn't counted, for the pair or for an atom. CCSD(T) also needs the same Hartree–Fock determinant in both bases. So under 100 eV it isn't given where a jump in the difference between their MP2 correlation energies suggests otherwise, as at about 0.2% of points. MP2 and CCSD(T) correlate the outer 35 of the 45 electrons, and are given only at distances where a gap still lies between those and the rest. In MP2 tests of four heavy pairs that freeze shallow shells, that raised the repulsion by up to 4% at 20 to 110 eV, and by up to 16% at a few eV.", "formulas": "ZBL, Kr–C and Molière aren't calculations of this pair. They're the general screened Coulomb formulas that simulators of sputtering and implantation use, with the last two on Firsov's screening length, as in SDTrimSP's manual (Mutzke et al., report IPP 2019-02).", "numerical_checks": "A sample of 89 pairs was searched again, about twice as widely. Atoms with open d shells are the hardest to search, and there is one such atom in 39 of those pairs, and two in 14. Of the sample's 1845 distances, the second search was over 0.05 eV lower at 5 (at worst by 0.08 eV, for Mg–La at 2.2 Å, or 4% of its energy of 2.11 eV), and the first at 4 (at worst by 0.12 eV, for Br–Zr at 2 Å, or 7.1% of its energy of -1.67 eV). At 24 test geometries of 12 pairs, a much finer grid, exact integrals on the same density, and dropping fewer nearly dependent functions each moved r²SCAN's repulsion by at most 0.004 eV, and at most 0.7%.", "lab_check": "This sort of pair hasn't been checked against measurements, which we have only for pairs of noble gases. Pairs of noble gases missed our check against 26 curves of 14 pairs, which were fitted to the scattering of fast beams between 1954 and 1974, and mostly come from one review (Leonas, Sov. Phys. Usp. 15, 266 (1973)). At the middles of those curves, from 0.4 to 78 eV, r²SCAN's closest approach is off by a mean 5.4% (the mark was 5%, the signed mean is +3.7% and the worst 13%), CCSD(T)'s by 5.4% and the ZBL formula's by 9.7%. In its changes between pairs, of a mean 0.61 Å, r²SCAN is off by 21% (the mark was a third), with the right sign in 219 of the 222 over 0.1 Å.", "doubts": ["CCSD(T) puts the free Zr atom's configuration that is lowest in r²SCAN 0.7 eV over another. So the two methods' curves end in unlike atoms, and r²SCAN's last few eV are less sure, as are the formulas' errors against them."], "free_atoms_in_r²SCAN": {"B": {"spin": 1, "highest_filled_level_eV": -4.58}, "Zr": {"spin": 4, "highest_filled_level_eV": -3.19, "spin_in_other_methods": {"LDA": 2, "ωB97M-V": 2, "Hartree–Fock": 2, "MP2": 2, "CCSD(T)": 2}}}, "energies_eV": [{"distance_Å": 0.125, "r²SCAN": 9355.2, "LDA": 9348.1, "PBE0": 9353.5, "ωB97M-V": 9355.6, "Hartree–Fock": 9360.0, "MP2": 9354.6, "CCSD(T)": 9355.8, "ZBL": 9530.5, "Kr–C": 9494.5, "Molière": 9090.0}, {"distance_Å": 0.15, "r²SCAN": 6753.0, "LDA": 6746.4, "PBE0": 6751.5, "ωB97M-V": 6753.3, "Hartree–Fock": 6757.3, "MP2": 6751.9, "CCSD(T)": 6753.2, "ZBL": 6923.9, "Kr–C": 6894.7, "Molière": 6611.7}, {"distance_Å": 0.2, "r²SCAN": 3930.2, "LDA": 3923.6, "PBE0": 3929.0, "ωB97M-V": 3930.6, "Hartree–Fock": 3935.1, "MP2": 3929.3, "CCSD(T)": 3930.6, "ZBL": 4014.8, "Kr–C": 4017.7, "Molière": 3877.3}, {"distance_Å": 0.25, "r²SCAN": 2550.2, "LDA": 2543.1, "PBE0": 2549.5, "ωB97M-V": 2551.2, "Hartree–Fock": 2557.7, "MP2": 2550.8, "CCSD(T)": 2552.3, "ZBL": 2526.4, "Kr–C": 2552.4, "Molière": 2497.9}, {"distance_Å": 0.3, "r²SCAN": 1736.4, "LDA": 1730.0, "PBE0": 1736.1, "ωB97M-V": 1737.6, "Hartree–Fock": 1744.3, "MP2": 1737.9, "CCSD(T)": 1739.2, "ZBL": 1679.1, "Kr–C": 1714.8, "Molière": 1715.7}, {"distance_Å": 0.35, "r²SCAN": 1200.8, "LDA": 1195.6, "PBE0": 1200.4, "ωB97M-V": 1201.5, "Hartree–Fock": 1206.7, "MP2": 1201.3, "CCSD(T)": 1202.3, "ZBL": 1161.8, "Kr–C": 1198.2, "Molière": 1233.6}, {"distance_Å": 0.4, "r²SCAN": 848.3, "LDA": 843.7, "PBE0": 847.9, "ωB97M-V": 848.7, "Hartree–Fock": 853.4, "MP2": 848.2, "CCSD(T)": 849.2, "ZBL": 829.6, "Kr–C": 862.3, "Molière": 917.2}, {"distance_Å": 0.45, "r²SCAN": 614.0, "LDA": 609.9, "PBE0": 613.8, "ωB97M-V": 614.4, "Hartree–Fock": 618.7, "MP2": 614.0, "CCSD(T)": 614.8, "ZBL": 607.6, "Kr–C": 635.2, "Molière": 699.0}, {"distance_Å": 0.5, "r²SCAN": 455.3, "LDA": 451.4, "PBE0": 455.1, "ωB97M-V": 455.7, "Hartree–Fock": 459.7, "MP2": 455.1, "CCSD(T)": 456.1, "ZBL": 454.4, "Kr–C": 477.0, "Molière": 542.9}, {"distance_Å": 0.6, "r²SCAN": 265.8, "LDA": 262.2, "PBE0": 265.5, "ωB97M-V": 266.1, "Hartree–Fock": 269.9, "MP2": 265.7, "CCSD(T)": 266.7, "ZBL": 267.2, "Kr–C": 281.6, "Molière": 340.8}, {"distance_Å": 0.7, "r²SCAN": 161.8, "LDA": 158.6, "PBE0": 161.5, "ωB97M-V": 162.0, "Hartree–Fock": 165.6, "MP2": 161.8, "CCSD(T)": 162.7, "ZBL": 165.4, "Kr–C": 174.5, "Molière": 221.9}, {"distance_Å": 0.8, "r²SCAN": 98.47, "LDA": 95.54, "PBE0": 98.1, "ωB97M-V": 98.54, "Hartree–Fock": 101.7, "MP2": 98.54, "CCSD(T)": 99.38, "ZBL": 106.4, "Kr–C": 112.3, "Molière": 148.1}, {"distance_Å": 0.9, "r²SCAN": 59.19, "LDA": 56.57, "PBE0": 58.81, "ωB97M-V": 59.18, "Hartree–Fock": 61.95, "MP2": 59.27, "CCSD(T)": 60.04, "ZBL": 70.49, "Kr–C": 74.46, "Molière": 100.5}, {"distance_Å": 1.0, "r²SCAN": 35.35, "LDA": 33.0, "PBE0": 34.99, "ωB97M-V": 35.29, "Hartree–Fock": 37.83, "MP2": 35.44, "CCSD(T)": 36.05, "ZBL": 47.81, "Kr–C": 50.53, "Molière": 69.17}, {"distance_Å": 1.1, "r²SCAN": 21.03, "LDA": 18.89, "PBE0": 20.66, "ωB97M-V": 20.84, "Hartree–Fock": 23.46, "MP2": 21.15, "CCSD(T)": 21.69, "ZBL": 33.07, "Kr–C": 34.94, "Molière": 48.09}, {"distance_Å": 1.2, "r²SCAN": 11.94, "LDA": 9.98, "PBE0": 11.58, "ωB97M-V": 11.77, "Hartree–Fock": 14.68, "MP2": 11.85, "CCSD(T)": 12.54, "ZBL": 23.26, "Kr–C": 24.52, "Molière": 33.71}, {"distance_Å": 1.3, "r²SCAN": 6.315, "LDA": 4.518, "PBE0": 5.983, "ωB97M-V": 6.194, "Hartree–Fock": 9.056, "MP2": 6.152, "CCSD(T)": 6.858, "ZBL": 16.6, "Kr–C": 17.41, "Molière": 23.8}, {"distance_Å": 1.4, "r²SCAN": 2.754, "LDA": 1.061, "PBE0": 2.452, "ωB97M-V": 2.708, "Hartree–Fock": 5.547, "MP2": 2.531, "CCSD(T)": 3.25, "ZBL": 12.01, "Kr–C": 12.49, "Molière": 16.91}, {"distance_Å": 1.5, "r²SCAN": 0.481, "LDA": -1.165, "PBE0": 0.197, "ωB97M-V": 0.493, "Hartree–Fock": 3.332, "MP2": 0.178, "CCSD(T)": 0.913, "ZBL": 8.795, "Kr–C": 9.024, "Molière": 12.07}, {"distance_Å": 1.6, "r²SCAN": -0.931, "LDA": -2.548, "PBE0": -1.198, "ωB97M-V": -0.875, "Hartree–Fock": 1.961, "MP2": -1.321, "CCSD(T)": -0.572, "ZBL": 6.514, "Kr–C": 6.564, "Molière": 8.656}, {"distance_Å": 1.8, "r²SCAN": -2.253, "LDA": -3.684, "PBE0": -2.402, "ωB97M-V": -1.962, "Hartree–Fock": -0.365, "MP2": -2.24, "CCSD(T)": -1.807, "ZBL": 3.686, "Kr–C": 3.526, "Molière": 4.502}], "closest_approach": {"about": "The turning point of a head-on collision with that energy in the centre-of-mass frame, by interpolating each method's energies.", "values": [{"energy_eV": 1, "distance_Å": {"r²SCAN": 1.473, "LDA": 1.402, "PBE0": 1.459, "ωB97M-V": 1.472, "Hartree–Fock": 1.662, "MP2": 1.46, "CCSD(T)": 1.495, "ZBL": 2.313, "Kr–C": 2.221, "Molière": 2.274}, "formulas'_errors_in_%_of_r²SCAN's_distance": {"ZBL": 57.0, "Kr–C": 50.8, "Molière": 54.4}, "of_the_methods_but_Hartree–Fock": {"spread_in_%_of_r²SCAN's_distance": 6.3, "against_ZBL": "all stop the atoms closer together"}}, {"energy_eV": 3, "distance_Å": {"r²SCAN": 1.391, "LDA": 1.339, "PBE0": 1.381, "ωB97M-V": 1.39, "Hartree–Fock": 1.522, "MP2": 1.384, "CCSD(T)": 1.409, "ZBL": 1.876, "Kr–C": 1.853, "Molière": 1.926}, "formulas'_errors_in_%_of_r²SCAN's_distance": {"ZBL": 34.8, "Kr–C": 33.2, "Molière": 38.4}, "of_the_methods_but_Hartree–Fock": {"spread_in_%_of_r²SCAN's_distance": 5.1, "against_ZBL": "all stop the atoms closer together"}}, {"energy_eV": 10, "distance_Å": {"r²SCAN": 1.229, "LDA": 1.2, "PBE0": 1.224, "ωB97M-V": 1.227, "Hartree–Fock": 1.28, "MP2": 1.228, "CCSD(T)": 1.239, "ZBL": 1.458, "Kr–C": 1.468, "Molière": 1.556}, "formulas'_errors_in_%_of_r²SCAN's_distance": {"ZBL": 18.6, "Kr–C": 19.4, "Molière": 26.6}, "of_the_methods_but_Hartree–Fock": {"spread_in_%_of_r²SCAN's_distance": 3.2, "against_ZBL": "all stop the atoms closer together"}}, {"energy_eV": 30, "distance_Å": {"r²SCAN": 1.032, "LDA": 1.018, "PBE0": 1.03, "ωB97M-V": 1.031, "Hartree–Fock": 1.048, "MP2": 1.033, "CCSD(T)": 1.036, "ZBL": 1.127, "Kr–C": 1.143, "Molière": 1.233}, "formulas'_errors_in_%_of_r²SCAN's_distance": {"ZBL": 9.2, "Kr–C": 10.7, "Molière": 19.5}, "of_the_methods_but_Hartree–Fock": {"spread_in_%_of_r²SCAN's_distance": 1.8, "against_ZBL": "all stop the atoms closer together"}}, {"energy_eV": 100, "distance_Å": {"r²SCAN": 0.797, "LDA": 0.791, "PBE0": 0.796, "ωB97M-V": 0.797, "Hartree–Fock": 0.803, "MP2": 0.797, "CCSD(T)": 0.799, "ZBL": 0.815, "Kr–C": 0.828, "Molière": 0.901}, "formulas'_errors_in_%_of_r²SCAN's_distance": {"ZBL": 2.2, "Kr–C": 3.9, "Molière": 13.1}, "of_the_methods_but_Hartree–Fock": {"spread_in_%_of_r²SCAN's_distance": 1.0, "against_ZBL": "all stop the atoms closer together"}}, {"energy_eV": 300, "distance_Å": {"r²SCAN": 0.577, "LDA": 0.574, "PBE0": 0.576, "ωB97M-V": 0.577, "Hartree–Fock": 0.579, "MP2": 0.577, "CCSD(T)": 0.577, "ZBL": 0.577, "Kr–C": 0.587, "Molière": 0.629}, "formulas'_errors_in_%_of_r²SCAN's_distance": {"ZBL": 0.1, "Kr–C": 1.9, "Molière": 9.1}, "of_the_methods_but_Hartree–Fock": {"spread_in_%_of_r²SCAN's_distance": 0.5, "against_ZBL": "all stop the atoms closer together"}}, {"energy_eV": 1000, "distance_Å": {"r²SCAN": 0.3759, "LDA": 0.3752, "PBE0": 0.3759, "ωB97M-V": 0.376, "Hartree–Fock": 0.3767, "MP2": 0.3759, "CCSD(T)": 0.3761, "ZBL": 0.3718, "Kr–C": 0.377, "Molière": 0.3849}, "formulas'_errors_in_%_of_r²SCAN's_distance": {"ZBL": -1.1, "Kr–C": 0.3, "Molière": 2.4}, "of_the_methods_but_Hartree–Fock": {"spread_in_%_of_r²SCAN's_distance": 0.2, "against_ZBL": "all stop the atoms farther apart"}}, {"energy_eV": 3000, "distance_Å": {"r²SCAN": 0.2303, "LDA": 0.23, "PBE0": 0.2303, "ωB97M-V": 0.2303, "Hartree–Fock": 0.2306, "MP2": 0.2303, "CCSD(T)": 0.2304, "ZBL": 0.2306, "Kr–C": 0.2313, "Molière": 0.2281}, "formulas'_errors_in_%_of_r²SCAN's_distance": {"ZBL": 0.1, "Kr–C": 0.5, "Molière": -0.9}, "of_the_methods_but_Hartree–Fock": {"spread_in_%_of_r²SCAN's_distance": 0.1, "against_ZBL": "all stop the atoms closer together"}}]}, "momentum_transfer_cross_section": {"about": "The classical scattering integral of 1 − cos θ over the impact area, at that energy in the centre-of-mass frame, by our own quadrature. A calculated curve counts only where it's positive, so the pair's attraction is left out. The nuclear stopping is the energy that the moving atom loses to one at rest, integrated over the impact area, and so is that area times half its loss in a head-on collision. It's for the elements' mean masses, and leaves out electronic stopping.", "values": [{"energy_eV": 100, "area_Å²": {"r²SCAN": 2.39, "LDA": 2.35, "PBE0": 2.38, "ωB97M-V": 2.39, "Hartree–Fock": 2.42, "MP2": 2.39, "CCSD(T)": 2.4, "ZBL": 2.57, "Kr–C": 2.66, "Molière": 3.15}, "formulas'_errors_in_%_of_r²SCAN's_area": {"ZBL": 7.9, "Kr–C": 11.4, "Molière": 31.9}, "nuclear_stopping": {"B on Zr": {"energy_in_the_laboratory_eV": 112, "eV_Å²": {"r²SCAN": 50.6, "ZBL": 54.5}}, "Zr on B": {"energy_in_the_laboratory_eV": 944, "eV_Å²": {"r²SCAN": 427.0, "ZBL": 460.0}}}}, {"energy_eV": 300, "area_Å²": {"r²SCAN": 1.34, "LDA": 1.33, "PBE0": 1.34, "ωB97M-V": 1.34, "Hartree–Fock": 1.36, "MP2": 1.34, "CCSD(T)": 1.35, "ZBL": 1.35, "Kr–C": 1.4, "Molière": 1.64}, "formulas'_errors_in_%_of_r²SCAN's_area": {"ZBL": 0.3, "Kr–C": 3.8, "Molière": 21.8}, "nuclear_stopping": {"B on Zr": {"energy_in_the_laboratory_eV": 336, "eV_Å²": {"r²SCAN": 85.4, "ZBL": 85.7}}, "Zr on B": {"energy_in_the_laboratory_eV": 2832, "eV_Å²": {"r²SCAN": 721.0, "ZBL": 723.0}}}}, {"energy_eV": 1000, "area_Å²": {"r²SCAN": 0.601, "LDA": 0.599, "PBE0": 0.601, "ωB97M-V": 0.602, "Hartree–Fock": 0.604, "MP2": 0.601, "CCSD(T)": 0.602, "ZBL": 0.592, "Kr–C": 0.612, "Molière": 0.67}, "formulas'_errors_in_%_of_r²SCAN's_area": {"ZBL": -1.5, "Kr–C": 1.8, "Molière": 11.4}, "nuclear_stopping": {"B on Zr": {"energy_in_the_laboratory_eV": 1118, "eV_Å²": {"r²SCAN": 127.0, "ZBL": 125.0}}, "Zr on B": {"energy_in_the_laboratory_eV": 9439, "eV_Å²": {"r²SCAN": 1080.0, "ZBL": 1060.0}}}}, {"energy_eV": 3000, "area_Å²": {"r²SCAN": 0.252, "LDA": 0.251, "PBE0": 0.252, "ωB97M-V": 0.252, "Hartree–Fock": 0.253, "MP2": 0.252, "CCSD(T)": 0.252, "ZBL": 0.246, "Kr–C": 0.251, "Molière": 0.253}, "formulas'_errors_in_%_of_r²SCAN's_area": {"ZBL": -2.2, "Kr–C": -0.4, "Molière": 0.5}, "nuclear_stopping": {"B on Zr": {"energy_in_the_laboratory_eV": 3355, "eV_Å²": {"r²SCAN": 160.0, "ZBL": 157.0}}, "Zr on B": {"energy_in_the_laboratory_eV": 28317, "eV_Å²": {"r²SCAN": 1350.0, "ZBL": 1320.0}}}}]}, "electronic_states": {"about": "In r²SCAN. The screening is the energy as a share of the bare nuclei's repulsion. The spin is the excess of electrons with one spin over those with the other, or 2S. Where S² is well over S(S + 1), the determinant mixes several spin states, and its spin needn't be the true ground state's. Other methods' spins are given where their lowest configuration's differs. A dipole is positive if the second atom's end is. The next configuration's energy is over the lowest's, and is given only where one that was run lies within 1 eV. It has to differ in its numbers of σ, π, δ or φ electrons, or of doubly filled orbitals.", "values": [{"distance_Å": 0.125, "screening": 0.406, "electrons": "19 σ, 20 π, 6 δ", "spin": 3, "S²": 3.75, "highest_filled_level_eV": -4.35, "dipole_D": 0.57, "starts_tried": 16}, {"distance_Å": 0.15, "screening": 0.352, "electrons": "19 σ, 20 π, 6 δ", "spin": 3, "S²": 3.75, "highest_filled_level_eV": -4.37, "dipole_D": 0.5, "starts_tried": 17}, {"distance_Å": 0.2, "screening": 0.273, "electrons": "19 σ, 20 π, 6 δ", "spin": 3, "S²": 3.75, "highest_filled_level_eV": -4.44, "dipole_D": 0.49, "starts_tried": 16}, {"distance_Å": 0.25, "screening": 0.221, "electrons": "19 σ, 20 π, 6 δ", "spin": 3, "S²": 3.75, "highest_filled_level_eV": -4.42, "dipole_D": 0.6, "starts_tried": 15}, {"distance_Å": 0.3, "screening": 0.181, "electrons": "19 σ, 20 π, 6 δ", "spin": 3, "S²": 3.75, "highest_filled_level_eV": -3.76, "dipole_D": 0.28, "next_configuration_eV": 1.0, "starts_tried": 17}, {"distance_Å": 0.35, "screening": 0.146, "electrons": "19 σ, 20 π, 6 δ", "spin": 3, "S²": 3.75, "highest_filled_level_eV": -2.96, "dipole_D": -0.03, "spin_in_other_methods": {"ωB97M-V": 1, "MP2": 1, "CCSD(T)": 1}, "next_configuration_eV": 0.25, "starts_tried": 19}, {"distance_Å": 0.4, "screening": 0.118, "electrons": "20 σ, 20 π, 5 δ", "spin": 1, "S²": 0.75, "highest_filled_level_eV": -4.04, "dipole_D": 0.89, "next_configuration_eV": 0.49, "starts_tried": 14}, {"distance_Å": 0.45, "screening": 0.0959, "electrons": "20 σ, 20 π, 5 δ", "spin": 1, "S²": 0.75, "highest_filled_level_eV": -3.7, "dipole_D": 1.12, "starts_tried": 14}, {"distance_Å": 0.5, "screening": 0.079, "electrons": "20 σ, 20 π, 5 δ", "spin": 1, "S²": 0.76, "highest_filled_level_eV": -3.19, "dipole_D": 1.42, "starts_tried": 14}, {"distance_Å": 0.6, "screening": 0.0554, "electrons": "20 σ, 20 π, 5 δ", "spin": 1, "S²": 0.76, "highest_filled_level_eV": -2.52, "dipole_D": 2.11, "starts_tried": 8}, {"distance_Å": 0.7, "screening": 0.0393, "electrons": "20 σ, 20 π, 5 δ", "spin": 1, "S²": 0.76, "highest_filled_level_eV": -2.25, "dipole_D": 2.85, "next_configuration_eV": 0.83, "starts_tried": 8}, {"distance_Å": 0.8, "screening": 0.0274, "electrons": "20 σ, 20 π, 5 δ", "spin": 1, "S²": 0.76, "highest_filled_level_eV": -2.22, "dipole_D": 3.51, "next_configuration_eV": 0.59, "starts_tried": 8}, {"distance_Å": 0.9, "screening": 0.0185, "electrons": "20 σ, 20 π, 5 δ", "spin": 1, "S²": 0.76, "highest_filled_level_eV": -2.32, "dipole_D": 4.11, "next_configuration_eV": 0.44, "starts_tried": 8}, {"distance_Å": 1.0, "screening": 0.0123, "electrons": "20 σ, 20 π, 5 δ", "spin": 1, "S²": 0.77, "highest_filled_level_eV": -2.5, "dipole_D": 4.68, "next_configuration_eV": 0.33, "starts_tried": 8}, {"distance_Å": 1.1, "screening": 0.00803, "electrons": "21 σ, 20 π, 4 δ", "spin": 1, "S²": 0.75, "highest_filled_level_eV": -3.13, "dipole_D": 1.4, "next_configuration_eV": 0.17, "starts_tried": 10}, {"distance_Å": 1.2, "screening": 0.00498, "electrons": "21 σ, 20 π, 4 δ", "spin": 1, "S²": 0.76, "highest_filled_level_eV": -3.67, "dipole_D": 3.73, "next_configuration_eV": 0.89, "starts_tried": 13}, {"distance_Å": 1.3, "screening": 0.00285, "electrons": "21 σ, 20 π, 4 δ", "spin": 1, "S²": 0.76, "highest_filled_level_eV": -4.03, "dipole_D": 4.9, "starts_tried": 14}, {"distance_Å": 1.4, "screening": 0.00134, "electrons": "21 σ, 20 π, 4 δ", "spin": 1, "S²": 0.76, "highest_filled_level_eV": -3.99, "dipole_D": 5.48, "starts_tried": 14}, {"distance_Å": 1.5, "screening": 0.00025, "electrons": "21 σ, 20 π, 4 δ", "spin": 1, "S²": 0.75, "highest_filled_level_eV": -3.82, "dipole_D": 5.84, "starts_tried": 15}, {"distance_Å": 1.6, "screening": -0.000517, "electrons": "21 σ, 20 π, 4 δ", "spin": 1, "S²": 0.76, "highest_filled_level_eV": -3.66, "dipole_D": 6.13, "next_configuration_eV": 0.74, "starts_tried": 15}, {"distance_Å": 1.8, "screening": -0.00141, "electrons": "22 σ, 19 π, 4 δ", "spin": 3, "S²": 3.77, "highest_filled_level_eV": -4.22, "dipole_D": 3.6, "spin_in_other_methods": {"LDA": 1, "ωB97M-V": 1, "Hartree–Fock": 5, "CCSD(T)": 1}, "next_configuration_eV": 0.02, "starts_tried": 19}]}, "convergence_with_the_basis": [{"distance_Å": 0.25, "r²SCAN_eV": {"double_zeta": 2557.2, "triple_zeta": 2550.2, "quadruple_zeta": 2549.2}, "triple_over_quadruple_in_%": 0.0}, {"distance_Å": 0.6, "r²SCAN_eV": {"double_zeta": 267.0, "triple_zeta": 265.8, "quadruple_zeta": 265.5}, "triple_over_quadruple_in_%": 0.1}, {"distance_Å": 1.0, "r²SCAN_eV": {"double_zeta": 35.86, "triple_zeta": 35.35, "quadruple_zeta": 35.25}, "triple_over_quadruple_in_%": 0.3}, {"distance_Å": 1.4, "r²SCAN_eV": {"double_zeta": 2.902, "triple_zeta": 2.754, "quadruple_zeta": 2.734}, "triple_over_quadruple_in_%": 0.7}], "against_VASP": {"about": "How close VASP's PAW files can come. These are other runs than those above: r²SCAN without spin and with Fermi smearing of 0.3 eV, for the pair and its atoms, so that both codes treat spin and occupations alike. The values are free energies. VASP had its PBE-made files, a cubic box of 11 Å and the stated cutoff. Its error is against PySCF with all electrons, and includes those of its frozen cores, its overlapping spheres, its cutoff and its box, and that of PySCF's basis. The box's reached 3.5% in tests with Cs, at 3 eV. VASP's error is given as a percentage only where the all-electron repulsion is over 3 eV. A null is a run that didn't converge or finish, as VASP's may not where its spheres overlap far.", "values": [{"distance_Å": 0.7, "all_electrons_eV": 161.0, "VASP_eV": {"B and Zr_sv at 400 eV": 133.5, "B_h_GW and Zr_sv_GW at 900 eV": 160.9}, "error_in_%": {"B and Zr_sv at 400 eV": -17.1, "B_h_GW and Zr_sv_GW at 900 eV": -0.1}}, {"distance_Å": 0.8, "all_electrons_eV": 97.64, "VASP_eV": {"B and Zr_sv at 400 eV": 85.51, "B_h_GW and Zr_sv_GW at 900 eV": 98.06}, "error_in_%": {"B and Zr_sv at 400 eV": -12.4, "B_h_GW and Zr_sv_GW at 900 eV": 0.4}}, {"distance_Å": 0.9, "all_electrons_eV": 58.31, "VASP_eV": {"B and Zr_sv at 400 eV": 54.64, "B_h_GW and Zr_sv_GW at 900 eV": 58.61}, "error_in_%": {"B and Zr_sv at 400 eV": -6.3, "B_h_GW and Zr_sv_GW at 900 eV": 0.5}}, {"distance_Å": 1.0, "all_electrons_eV": 34.44, "VASP_eV": {"B and Zr_sv at 400 eV": 33.72, "B_h_GW and Zr_sv_GW at 900 eV": 34.61}, "error_in_%": {"B and Zr_sv at 400 eV": -2.1, "B_h_GW and Zr_sv_GW at 900 eV": 0.5}}, {"distance_Å": 1.1, "all_electrons_eV": 20.17, "VASP_eV": {"B and Zr_sv at 400 eV": 19.98, "B_h_GW and Zr_sv_GW at 900 eV": 20.23}, "error_in_%": {"B and Zr_sv at 400 eV": -0.9, "B_h_GW and Zr_sv_GW at 900 eV": 0.3}}, {"distance_Å": 1.2, "all_electrons_eV": 11.37, "VASP_eV": {"B and Zr_sv at 400 eV": 11.23, "B_h_GW and Zr_sv_GW at 900 eV": 11.39}, "error_in_%": {"B and Zr_sv at 400 eV": -1.2, "B_h_GW and Zr_sv_GW at 900 eV": 0.1}}, {"distance_Å": 1.3, "all_electrons_eV": 5.782, "VASP_eV": {"B and Zr_sv at 400 eV": 5.714, "B_h_GW and Zr_sv_GW at 900 eV": 5.772}, "error_in_%": {"B and Zr_sv at 400 eV": -1.2, "B_h_GW and Zr_sv_GW at 900 eV": -0.2}}, {"distance_Å": 1.4, "all_electrons_eV": 2.151, "VASP_eV": {"B and Zr_sv at 400 eV": 2.152, "B_h_GW and Zr_sv_GW at 900 eV": 2.131}}, {"distance_Å": 1.5, "all_electrons_eV": -0.216, "VASP_eV": {"B and Zr_sv at 400 eV": -0.185, "B_h_GW and Zr_sv_GW at 900 eV": -0.235}}, {"distance_Å": 1.6, "all_electrons_eV": -1.724, "VASP_eV": {"B and Zr_sv at 400 eV": -1.687, "B_h_GW and Zr_sv_GW at 900 eV": -1.736}}, {"distance_Å": 1.8, "all_electrons_eV": -3.152, "VASP_eV": {"B and Zr_sv at 400 eV": -3.12, "B_h_GW and Zr_sv_GW at 900 eV": -3.15}}]}, "run_times": ["a free atom's levels in PySCF, in r²SCAN and then Hartree–Fock, to choose its frozen core, 2 runs (1 atoms): 2 to 7 s each on 16 vCPUs (AMD EPYC).", "all-electron runs of a free atom in PySCF: a search of its configurations in r²SCAN, and then LDA, PBE0, ωB97M-V, Hartree–Fock, MP2 and CCSD(T), 2 runs (1 atoms): 6 to 285 s each on 16 vCPUs (AMD EPYC).", "all-electron runs of the pair at each distance in PySCF: a search of its configurations in r²SCAN, and then LDA, PBE0, ωB97M-V, Hartree–Fock, MP2 and CCSD(T) (2 atoms): 3,275 s on 32 vCPUs (AMD EPYC).", "a search of the pair's configurations, in all-electron Hartree–Fock in PySCF (2 atoms): 739 s on 16 vCPUs (AMD EPYC).", "all-electron runs of a free atom in PySCF, from each high-spin filling of its s and d orbitals: r²SCAN, LDA, PBE0, ωB97M-V, Hartree–Fock, MP2 and CCSD(T) (1 atoms): 600 s on 16 vCPUs (AMD EPYC).", "all-electron r²SCAN single points without spin in PySCF, of the pair and its atoms (2 atoms): 54 s on 16 vCPUs (AMD EPYC)."]}